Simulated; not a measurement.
{"formula": "SbO2H5Cl6", "space_group": "C2/c", "property": "electric field gradients and quadrupole couplings", "method": {"name": "r²SCAN+rVV10", "program": "dft", "known_error": "In our tests on 74 crystals, 83 quadrupole couplings of various elements lay typically 10% from the measured ones, and within 25% four times in five, though small ones can be far off."}, "notes": ["The gradients are for atoms at rest. Vzz is the tensor's principal value of largest size. A coupling is the size of eQVzz/h, for the isotope's tabulated quadrupole moment Q (Stone, IAEA, INDC(NDS)-0833, 2021). A site's number counts its element's sites in the structure's order.", "Spin–orbit coupling is left out, which can move the gradients at and beside Sb. In our tests it moved some heavy elements' by next to nothing, and Bi's in Bi₂Se₃ by over half.", "Our tests had no ²H. Where water or a CH₃, NH₃ or NH₄ group turns, a measured coupling is an average, and can be far smaller.", "The remaining notes are on the crystal's structure and ground state.", "In a crystal of molecules, the gap in r²SCAN+rVV10 was typically 35 to 45% narrower than by G₀W₀ in our tests."], "caution": "Some of these results are doubtful; see the notes after them.", "structure": {"cell": {"a": 11.912, "b": 6.892, "c": 13.399, "beta": 119.18}, "sites": [["Sb", "4c", 0.25, 0.25, 0], ["O", "8f", 0.0041, 0.2378, 0.1619], ["H", "4e", 0, 0.2364, 0.25], ["H", "8f", 0.0672, 0.1678, 0.3999], ["H", "8f", 0.0005, 0.3709, 0.1349], ["Cl", "8f", 0.0227, 0.3162, 0.9036], ["Cl", "8f", 0.2119, 0.0413, 0.5767], ["Cl", "8f", 0.2749, 0.4292, 0.1605]], "relaxed_in": "r²SCAN+rVV10", "starting_structure": "a calculated one from the Materials Project"}, "values": {"sites": {"Sb": {"Vzz_1e21_V_per_m2": -4.39, "asymmetry": 0.33, "isotope": "121Sb", "quadrupole_coupling_size_MHz": 57.6, "highest_NQR_line_MHz": 16.9}, "O": {"Vzz_1e21_V_per_m2": -14.4, "asymmetry": 0.55, "isotope": "17O", "quadrupole_coupling_size_MHz": 8.94, "highest_NQR_line_MHz": 2.55}, "H1": {"Vzz_1e21_V_per_m2": 0.31, "asymmetry": 0.85, "isotope": "2H", "quadrupole_coupling_size_MHz": 0.022, "highest_NQR_line_MHz": 0.021}, "H2": {"Vzz_1e21_V_per_m2": 3.7, "asymmetry": 0.12, "isotope": "2H", "quadrupole_coupling_size_MHz": 0.256, "highest_NQR_line_MHz": 0.2}, "H3": {"Vzz_1e21_V_per_m2": 3.55, "asymmetry": 0.13, "isotope": "2H", "quadrupole_coupling_size_MHz": 0.245, "highest_NQR_line_MHz": 0.192}, "Cl1": {"Vzz_1e21_V_per_m2": 23.0, "asymmetry": 0.19, "Vzz_axis": "towards a neighbouring Sb", "isotope": "35Cl", "quadrupole_coupling_size_MHz": 45.4, "highest_NQR_line_MHz": 22.8}, "Cl2": {"Vzz_1e21_V_per_m2": 23.1, "asymmetry": 0.17, "Vzz_axis": "towards a neighbouring Sb", "isotope": "35Cl", "quadrupole_coupling_size_MHz": 45.5, "highest_NQR_line_MHz": 22.9}, "Cl3": {"Vzz_1e21_V_per_m2": 25.9, "asymmetry": 0.04, "Vzz_axis": "towards a neighbouring Sb", "isotope": "35Cl", "quadrupole_coupling_size_MHz": 51.2, "highest_NQR_line_MHz": 25.6}}}, "ground_state": {"method": "r²SCAN+rVV10", "program": "dft", "energy_above_hull_meV_per_atom": 0, "magnetic_order": "none"}, "notes_on_the_results": {"notes": ["By Löwdin's projections, Cl1's p orbital along the axis of Vzz holds 1.54 electrons, and the two across it 1.94 each on average; Cl2's p orbital along the axis of Vzz holds 1.53 electrons, and the two across it 1.94 each on average; Cl3's p orbital along the axis of Vzz holds 1.50 electrons, and the two across it 1.95 each on average. These counts move charge from anions to cations, so they compare only between sites with like neighbours, and to about 0.03 electron. In our tests such counts followed large changes of a gradient, but not always those of about 10%.", "Where the asymmetry is near 1, Vzz's sign and axis say little."]}, "run_times": {"this_property": ["r²SCAN+rVV10 single point with electric field gradients (28 atoms, 96 k-points): 17 s on 16 vCPUs (Intel Xeon).", "r²SCAN+rVV10 single point (28 atoms, 96 k-points): 12 s on 16 vCPUs (AMD EPYC).", "Together these used 7.7 vCPU-minutes."]}}